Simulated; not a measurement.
{"formula": "Y3Sc2Sn3", "space_group": "P6_3/mcm", "property": "Mössbauer parameters", "of": {"nucleus": "119Sn"}, "method": {"name": "r²SCAN", "program": "dft", "known_error": "In our tests its isomer shifts missed 27 measured ones by 0.12 mm/s on average, and its splittings were typically a quarter off, and too large for tin(II)."}, "notes": ["The parameters are for atoms at rest. Velocities are for the γ ray of 23.87 keV. The splitting has the sign of eQVzz, for the excited level's tabulated quadrupole moment Q of −132 mb (Stone, IAEA, INDC(NDS)-0833, 2021).", "The hyperfine field rests on the calculated magnetic order, leaves out its orbital and dipolar parts, and isn't given as a value. At Sb in Pd₂MnSb it was 15% too large (Phys. Rev. C 13, OSTI 7362589).", "The isomer shift is against CaSnO₃ or SnO₂, from the density at the nucleus by a straight line that is fitted to the measured shifts of 27 sites. How well it ranks similar crystals hasn't been tested.", "Spin–orbit coupling is left out, which can move the gradients at and beside Sn. In our tests it moved some heavy elements' by next to nothing, and Bi's in Bi₂Se₃ by over half.", "The gradients are those of the magnetic state, whose order, uneven filling of the orbitals or slight distortion can give a site a gradient or an asymmetry that the structure's symmetry forbids."], "caution": "The crystal's structure or ground state is in some doubt; see the notes after the results.", "structure": {"cell": {"a": 8.784, "c": 6.296}, "sites": [["Y", "6g", 0.2413, 0, 0.25], ["Sc", "4d", "1/3", "2/3", 0], ["Sn", "6g", 0.6007, 0, 0.25]], "relaxed_in": "r²SCAN", "starting_structure": "a guess, made by putting other elements into another crystal's structure, and relaxing or resizing it with learned potentials"}, "values": {"sites": {"Sn": {"isomer_shift_mm_per_s": 1.78, "quadrupole_splitting_mm_per_s": -0.97, "Vzz_1e21_V_per_m2": 11.1, "asymmetry": 0.55, "Vzz_axis": "along c", "contact_hyperfine_field_T": null}}}, "ground_state": {"method": "r²SCAN", "program": "dft", "energy_above_hull_meV_per_atom": 0, "magnetic_order": "ferromagnetic", "kind_of_order_is_decided_in_this_method": false}, "notes_on_the_results": {"notes": ["At Sn the calculation gives a contact hyperfine field of −6.8 T, counted as positive along the crystal's net spin moment.", "By Löwdin's projections, Sn's valence shell holds 1.38 s and 3.39 p electrons, of which the p orbital along the axis of Vzz holds 1.05 electrons, and the two across it 1.17 each on average. These counts move charge from anions to cations, so they compare only between sites with like neighbours, and to about 0.03 electron. In our tests an imbalance of under 0.2 electron followed the gradient poorly. In a few test crystals an s electron was worth about +3.6 mm/s of shift, and a p electron −0.4.", "The remaining notes are on the crystal's structure and ground state.", "The magnetic order is undecided, since the lowest states are too close to rank with confidence. DFT often gives a metal weak moments that the real one lacks, so this one's may not be real."]}, "run_times": {"this_property": ["r²SCAN single point with electric field gradients, 2 runs (16 atoms, spin-polarised): 38 s (288 k-points) and 74 s (640 k-points) on 16 vCPUs (AMD EPYC).", "r²SCAN single point (16 atoms, 288 k-points, spin-polarised): 68 s on 16 vCPUs (AMD EPYC).", "Together these used 48 vCPU-minutes."]}}